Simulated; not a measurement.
{"material": "amorphous Zn₄₀In₃₄Sn₂₆ oxide", "nominal_atomic_percent": {"In": 13.99, "O": 58.85, "Sn": 10.7, "Zn": 16.46}, "how_its_cells_were_made": "The learned potential PET-MAD-S 1.6 cooled 6 melts of about 100 atoms (starting temperature 3300 to 4000 K) at 73 to 88 K/ps, with its pressure corrected to DFT's, to 45% of their starting temperature, and then to 300 K in a few ps. VASP, in r²SCAN+rVV10 without spin, then relaxed each glass's atoms and volume at 0 K. Springs kept the hot anions from pairing. So fast a quench leaves more disorder than a real glass has, and the composition may really crystallise or unmix.", "cell": "Number 1 of 6. One cell's values scatter about the glass's.", "atoms_in_the_cell": {"In": 14, "O": 60, "Sn": 11, "Zn": 17}, "structure": {"method": "A learned potential's quench, last relaxed in r²SCAN+rVV10 by our DFT code.", "cubic_cell_side_angstrom": 10.889, "positions_angstrom": {"In": [[6.66, 5.94, 0.43], [3.94, 5.69, 3.48], [10.84, 7.17, 5.96], [2.42, 7.34, 9.33], [1.1, 5.67, 1.02], [7.53, 0.56, 3.08], [7.67, 9.26, 0.11], [7.73, 7.11, 8.28], [5.14, 9.37, 8.8], [7.52, 9.51, 5.81], [6.22, 4.19, 8.29], [6.28, 1.47, 10.89], [4.98, 3.08, 5.24], [0.64, 2.44, 10.13]], "O": [[9.53, 8.9, 6.19], [6.78, 2.09, 4.66], [8.86, 0.27, 4.78], [9.54, 8.44, 0.9], [0.28, 0.51, 0.44], [0.42, 6.66, 10.21], [4.02, 3.97, 1.79], [10.59, 4.69, 2.17], [1.63, 9.08, 1.27], [3.01, 6.23, 0.07], [2.87, 0.75, 1.54], [6.18, 10.18, 4.29], [3.87, 1.73, 4.14], [9.75, 3.2, 0.05], [9.84, 1.49, 8.75], [2.12, 2.47, 6.78], [6.34, 10.53, 9.93], [6.59, 7.66, 10.06], [6.39, 8.51, 7.29], [4.4, 2.29, 10.15], [10.07, 2.47, 5.7], [3.77, 10.87, 7.68], [4.62, 7.32, 4.69], [8.06, 0.35, 0.96], [3.61, 8.18, 7.74], [5.15, 6.92, 1.96], [7.11, 2.6, 9.42], [5.87, 1.44, 2.04], [0.52, 5.0, 5.72], [7.43, 7.63, 4.44], [1.82, 3.67, 0.42], [10.31, 6.82, 3.98], [3.67, 9.15, 10.4], [0.66, 0.09, 6.79], [6.32, 5.82, 6.93], [5.68, 4.61, 3.95], [2.97, 3.98, 8.69], [5.12, 2.7, 7.26], [2.04, 1.1, 9.37], [1.09, 0.35, 4.01], [0.01, 3.81, 8.47], [7.63, 0.3, 7.16], [8.88, 8.95, 9.13], [8.07, 5.25, 9.43], [1.41, 3.11, 3.63], [9.43, 6.27, 7.25], [5.3, 5.09, 9.94], [2.07, 6.14, 2.81], [3.52, 4.72, 5.56], [8.12, 3.51, 7.18], [8.45, 4.61, 4.41], [9.07, 2.26, 2.74], [1.38, 8.74, 5.69], [10.03, 9.46, 3.29], [1.28, 9.22, 9.15], [7.13, 3.93, 1.24], [4.05, 9.39, 2.68], [1.5, 6.36, 7.69], [7.27, 8.95, 2.17], [8.16, 6.22, 1.9]], "Sn": [[2.13, 9.7, 7.32], [3.69, 4.22, 10.67], [8.93, 7.78, 2.9], [8.9, 3.36, 9.14], [2.18, 10.54, 10.83], [10.68, 10.13, 5.1], [8.69, 4.32, 2.44], [2.09, 4.57, 6.92], [8.16, 1.82, 6.01], [5.72, 8.38, 3.37], [3.57, 1.95, 8.3]], "Zn": [[0.21, 1.92, 7.27], [10.65, 2.21, 3.8], [8.92, 10.72, 8.49], [5.74, 3.35, 2.44], [0.71, 5.12, 3.8], [10.46, 8.38, 10.05], [3.66, 7.99, 1.16], [2.14, 1.8, 4.93], [9.5, 1.54, 0.95], [10.66, 5.74, 8.67], [4.5, 0.4, 2.92], [6.99, 5.74, 5.0], [2.56, 2.61, 2.15], [10.67, 9.88, 1.56], [9.51, 4.5, 6.03], [2.21, 10.11, 2.88], [4.94, 7.22, 6.55]]}}, "density": {"method": "The volume that VASP's r²SCAN+rVV10 gave after the learned potential's quench.", "known_error": "It was 4% from the measured density (root mean square) in 45 oxide glasses and dense films.", "g_per_cm3": 6.41}, "thermal_conductivity": {"method": "Calculated by the harmonic theory of Allen and Feldman, in r²SCAN+rVV10 without spin, by our plane-wave PAW DFT code. That relaxed the cell's atoms again at its volume, to 0.003 eV/Å, and found its force constants by perturbation theory, at 500 eV and Γ. They were interpolated to 4×4×4 wavevectors, with the long-ranged forces of the Born charges. A mode's diffusivity sums its couplings to the others by the heat flux, and we gave that sum's delta function a Gaussian's standard deviation of 0.99 meV, which is four spacings of the lower half of the modes. The modes have Bose–Einstein statistics, and the structure is frozen at every temperature. Anharmonicity, the long free paths of sound waves, any electrons' heat and a film's interfaces are left out.", "known_error": "It usually reads low, and it failed its check on films. For about 55 bulk oxide glasses at room temperature, it gave a median 0.8 of the measured value, and 0.65 to 1.1 for eight in ten. About a quarter of those were measured as diffusivities, which we multiplied by our own heat capacities. For 19 oxide and nitride films the median was 0.8 too, but that range was 0.5 to 1.6, and it predicted the changes between one laboratory's films no better than assuming none. In–Zn and In–Ga–Zn oxides read 0.45 to 0.75, and no oxide of Hf or Zr could be checked. Other temperatures are nearly unchecked, and the cold values can be much lower still, as Si₃N₄'s was at 100 K.", "at_300_k_w_per_m_k": 0.746, "along_x_y_and_z_at_300_k_w_per_m_k": [0.736, 0.759, 0.743], "by_temperature_w_per_m_k": {"100 K": 0.424, "150 K": 0.553, "200 K": 0.642, "250 K": 0.704, "300 K": 0.746, "400 K": 0.797, "500 K": 0.824, "600 K": 0.84}}, "dielectric_response": {"method": "Perturbation theory in r²SCAN+rVV10 by our DFT code, on a shifted 2×2×2 mesh, with the ions' part from the harmonic modes at Γ. One soft mode can dominate that part in a cell.", "known_error": "These weren't themselves checked against measurements. In 356 oxide cells both constants were a median 2% above those of a method in VASP, whose static constant erred by about 25% against measured oxides. That one was 1.6 to 1.8 times too high for five of nine films with much La or Zr, and only 0.4 to 0.6 of the four highest measured constants, those of Nb₂O₅, SrTa₂O₆, LaLuO₃ and a bismuth borate.", "electronic_dielectric_constant": 4.37, "static_dielectric_constant": 15.2, "mean_born_charges_e": {"In": 3.3, "O": -2.1, "Sn": 3.95, "Zn": 2.14}}, "run_times": ["r²SCAN+rVV10 relaxation, perturbation theory with a field and Allen–Feldman sums in our DFT code (102 atoms): 735 s on 16 vCPUs (AMD EPYC)."]}